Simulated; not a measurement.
{"formula": "MnSiO3", "space_group": "C2/c", "property": "phonon spectrum", "method": {"name": "harmonic phonons by finite displacements in r²SCAN+U", "program": "Our DFT code for the forces and phonopy 4.13 for the interpolation, with our own scripts for the force constants and sums", "known_error": "In our tests of r²SCAN, 11 of 136 crystals with a measured structure had an imaginary mode, and in 7 crystals whose lowest mode was at 20i to 73i cm⁻¹, VASP's lay within 9 cm⁻¹ of it."}, "notes": ["The force constants are from frozen waves at 6 distinct wavevectors, on a superlattice that is at least 10 Å across.", "The LO–TO splitting is from Born charges and ε∞ found by perturbation theory in our DFT code with PBEsol+U, on the crystal as relaxed in PBEsol+U, with a U of 3.9 eV on Mn, so the longitudinal modes and the highest frequency are less sure than the rest.", "The optical frequencies at Γ are without the shift of the longitudinal modes.", "The zone's boundary is listed only where a wave doubles the cell.", "The dispersion's lines are in the reciprocal axes of the conventional cell, and run from Γ up to the wave that doubles the primitive cell. A point with * is interpolated, which is least sure for the lowest branches, and can make a real mode imaginary. At ζ = 0 the longitudinal modes have their shift for that direction.", "A negative frequency is an imaginary one.", "Wavevectors q are in the reciprocal axes of the conventional cell.", "The remaining notes are on the crystal's structure and ground state.", "In our tests on oxides of divalent Mn or Ni, the gap in r²SCAN with a U was mostly too narrow, by up to 1.8 eV.", "r²SCAN+U can choose the wrong magnetic order, or give one to a crystal that really has none."], "caution": "Some of these results are doubtful; see the notes after them.", "values": {"has_imaginary_modes": true, "most_imaginary_frequency_cm-1": -38, "most_imaginary_at": "q = (1, 0, 0)", "highest_frequency_cm-1": 1097, "optical_frequencies_at_gamma_cm-1": [70, 80, 103, 118, 123, 128, 131, 133, 155, 161, 176, 207, 208, 221, 235, 242, 246, 256, 260, 289, 292, 293, 294, 328, 333, 344, 353, 373, 395, 417, 418, 439, 456, 472, 476, 490, 498, 503, 515, 524, 532, 609, 645, 737, 744, 862, 862, 912, 955, 959, 966, 977, 986, 990, 1009, 1027, 1034], "highest_longitudinal_frequency_at_gamma_cm-1": 1097, "frequencies_at_zone_boundary_cm-1": {"q = (1, 0, 0)": [-38, 66, 96, 96, 112, 117, 118, 121, 131, 140, 145, 162, 171, 184, 200, 201, 209, 219, 250, 267, 268, 272, 272, 287, 289, 316, 334, 338, 340, 352, 391, 408, 412, 414, 442, 450, 459, 471, 495, 497, 499, 518, 522, 544, 624, 644, 734, 747, 877, 890, 914, 957, 958, 960, 973, 980, 981, 1027, 1057, 1093], "q = (1/2, 1/2, 0)": [48, 62, 70, 81, 93, 101, 118, 131, 132, 146, 149, 162, 174, 175, 182, 206, 222, 230, 242, 250, 258, 270, 276, 290, 295, 310, 329, 339, 354, 357, 379, 387, 415, 426, 449, 455, 464, 473, 495, 502, 506, 508, 532, 538, 620, 644, 739, 742, 871, 873, 936, 958, 959, 966, 969, 981, 1002, 1020, 1038, 1093], "q = (1/2, 1/2, 1/2)": [63, 81, 99, 107, 120, 122, 131, 132, 147, 161, 161, 186, 189, 192, 197, 216, 226, 233, 240, 259, 270, 270, 288, 291, 298, 298, 303, 316, 359, 380, 380, 389, 406, 418, 425, 435, 459, 484, 486, 495, 530, 534, 539, 550, 653, 656, 677, 680, 887, 890, 912, 917, 962, 970, 997, 1002, 1030, 1034, 1047, 1052], "q = (0, 0, 1/2)": [81, 81, 96, 96, 103, 103, 124, 124, 167, 167, 173, 173, 183, 183, 207, 207, 234, 234, 250, 250, 262, 262, 288, 288, 303, 303, 310, 310, 364, 364, 389, 389, 412, 412, 423, 423, 468, 468, 504, 504, 527, 527, 558, 558, 654, 654, 679, 679, 891, 891, 909, 909, 974, 974, 988, 988, 1027, 1027, 1062, 1062], "q = (1, 0, 1/2)": [85, 85, 106, 106, 126, 126, 130, 130, 152, 152, 170, 170, 195, 195, 207, 207, 235, 235, 252, 252, 277, 277, 282, 282, 291, 291, 308, 308, 363, 363, 389, 389, 416, 416, 444, 444, 457, 457, 486, 486, 532, 532, 545, 545, 648, 648, 682, 682, 889, 889, 912, 912, 973, 973, 1006, 1006, 1030, 1030, 1043, 1043]}, "dispersion_cm-1": {"(ζ, 0, 0)": {"ζ = 0": [0, 0, 0, 71, 80, 103, 118, 123, 128, 131, 133, 155, 161, 176, 208, 209, 235, 242, 246, 247, 260, 264, 289, 292, 294, 314, 328, 344, 351, 353, 373, 395, 417, 418, 439, 456, 473, 476, 490, 498, 503, 518, 524, 532, 626, 645, 737, 744, 862, 862, 952, 955, 966, 969, 977, 986, 1009, 1027, 1034, 1069], "ζ = 1/2*": [25, 57, 68, 97, 97, 108, 111, 112, 132, 139, 140, 154, 167, 191, 193, 213, 220, 229, 235, 246, 264, 274, 282, 282, 304, 319, 327, 343, 344, 361, 382, 400, 411, 418, 443, 454, 464, 471, 494, 499, 503, 507, 530, 539, 628, 643, 735, 746, 869, 873, 934, 957, 961, 967, 976, 982, 992, 1027, 1049, 1082], "ζ = 1": [-38, 66, 96, 96, 112, 117, 118, 121, 131, 140, 145, 162, 171, 184, 200, 201, 209, 219, 250, 267, 268, 272, 272, 287, 289, 316, 334, 338, 340, 352, 391, 408, 412, 414, 442, 450, 459, 471, 495, 497, 499, 518, 522, 544, 624, 644, 734, 747, 877, 890, 914, 957, 958, 960, 973, 980, 981, 1027, 1057, 1093]}, "(0, ζ, 0)": {"ζ = 0": [0, 0, 0, 70, 80, 103, 118, 123, 128, 131, 155, 161, 163, 176, 207, 208, 221, 235, 242, 256, 260, 280, 289, 292, 293, 299, 328, 333, 344, 356, 373, 395, 417, 418, 439, 469, 472, 490, 495, 498, 515, 524, 526, 532, 609, 645, 738, 744, 862, 887, 912, 955, 959, 966, 977, 986, 990, 1015, 1034, 1097], "ζ = 1/2*": [32, 63, 77, 84, 94, 103, 116, 126, 135, 135, 146, 155, 165, 183, 186, 209, 225, 228, 242, 260, 264, 279, 282, 287, 295, 300, 334, 340, 340, 354, 378, 389, 420, 421, 445, 461, 467, 475, 492, 502, 511, 519, 520, 539, 617, 645, 739, 743, 869, 889, 913, 958, 960, 965, 969, 985, 985, 1032, 1035, 1096], "ζ = 1": [-38, 66, 96, 96, 112, 117, 118, 121, 131, 140, 145, 162, 171, 184, 200, 201, 209, 219, 250, 267, 268, 272, 272, 287, 289, 316, 334, 338, 340, 352, 391, 408, 412, 414, 442, 450, 459, 471, 495, 497, 499, 518, 522, 544, 624, 644, 734, 747, 877, 890, 914, 957, 958, 960, 973, 980, 981, 1027, 1057, 1093]}, "(0, 0, ζ)": {"ζ = 0": [0, 0, 0, 73, 80, 103, 118, 123, 128, 132, 133, 155, 161, 176, 208, 208, 221, 235, 242, 246, 259, 260, 289, 292, 294, 296, 328, 337, 344, 353, 373, 405, 417, 418, 439, 456, 476, 490, 498, 503, 509, 524, 532, 577, 611, 645, 737, 744, 862, 862, 917, 955, 966, 975, 977, 986, 1009, 1027, 1034, 1077], "ζ = 1/4*": [55, 58, 93, 94, 111, 116, 117, 128, 145, 148, 169, 169, 174, 175, 185, 208, 214, 228, 231, 244, 264, 268, 272, 283, 298, 314, 325, 328, 344, 372, 381, 400, 403, 412, 440, 457, 471, 472, 493, 511, 519, 526, 532, 575, 618, 649, 705, 726, 874, 879, 907, 942, 967, 976, 978, 1000, 1007, 1035, 1039, 1074], "ζ = 1/2": [81, 81, 96, 96, 103, 103, 124, 124, 167, 167, 173, 173, 183, 183, 207, 207, 234, 234, 250, 250, 262, 262, 288, 288, 303, 303, 310, 310, 364, 364, 389, 389, 412, 412, 423, 423, 468, 468, 504, 504, 527, 527, 558, 558, 654, 654, 679, 679, 891, 891, 909, 909, 974, 974, 988, 988, 1027, 1027, 1062, 1062]}}, "density_of_states": {"bin_width_cm-1": 100, "percent_of_modes": [6, 18, 17, 11, 13, 8, 4, 2, 3, 10, 7], "percent_imaginary": "<0.1"}, "mean_frequency_cm-1": null, "zero_point_energy_meV_per_atom": null, "vibrational_entropy_J_per_K_mol_atoms": null, "isochoric_heat_capacity_J_per_K_mol_atoms": null}, "structure": {"cell": {"a": 9.917, "b": 9.253, "c": 5.362, "beta": 109.28}, "sites": [["Mn", "4e", 0, 0.1018, 0.25], ["Mn", "4e", 0, 0.742, 0.25], ["Si", "8f", 0.2022, 0.4142, 0.2308], ["O", "8f", 0.1245, 0.0892, 0.661], ["O", "8f", 0.1258, 0.2611, 0.1393], ["O", "8f", 0.1477, 0.4832, 0.4637]], "relaxed_in": "r²SCAN+U (U = 1.7 eV on Mn)", "starting_structure": "a calculated one from the Materials Project"}, "ground_state": {"method": "r²SCAN+U", "program": "our DFT code", "energy_above_hull_meV_per_atom": 5, "magnetic_order": "antiferromagnetic"}, "notes_on_the_results": {"notes": ["There are imaginary modes at 1 of the 6 wavevectors that were calculated. The lowest calculated mode is 38i cm⁻¹ at the zone-boundary point q = (1, 0, 0). It has 73% of its kinetic energy on O, 16% on Mn and 11% on Si. O moves furthest. So the crystal would distort at 0 K, unless zero-point motion prevents it. Heat can make such a structure stable, which harmonic phonons can't show.", "The sums over the modes don't count as values, since they need every mode to be real. With every imaginary mode taken as a real one of the same size, the sums over the zone give a mean frequency of 452 cm⁻¹, a zero-point energy of 84.1 meV per atom, and at 298 K an entropy of 17.2 and a heat capacity of 17.0 J/(K·mol of atoms). The lowest gap in the spectrum runs from 582 to 609 cm⁻¹.", "The forces are those of its calculated antiferromagnetic order at 0 K.", "The remaining notes are on the crystal's structure and ground state.", "The crystal lies 5 meV per atom above another structure of this formula, a measured one (COD 1544673) in space group P-1."]}, "run_times": {"this_property": ["Our DFT code, r²SCAN+U single point, 139 runs (spin-polarised): from 15 s (20 atoms, 96 k-points) to 62 s (40 atoms, 48 k-points) on 16 vCPUs (AMD EPYC), summing to 92 min.", "Our DFT code, PBEsol+U single point (20 atoms, 40 k-points, spin-polarised): 14 s on 4 vCPUs (AMD EPYC).", "Our DFT code, PBEsol+U single point (20 atoms, 168 k-points, spin-polarised): 20 s on 16 vCPUs (AMD EPYC).", "Our DFT code, PBEsol+U relaxation (20 atoms, 40 k-points, spin-polarised, 6 steps): 16 s on 16 vCPUs (AMD EPYC).", "Our DFT code, PBEsol+U single point with band energies, 3 runs (20 atoms, 168 k-points, spin-polarised): from 18 s (bands at 17 k-points) to 34 s (bands at 106 k-points) on 16 vCPUs (AMD EPYC), summing to 74 s.", "Our DFT code, PBEsol+U DFPT permittivity and Born charges with their ground state (20 atoms, 40 k-points, 96-point k-mesh for the field's response in a reduced basis, spin-polarised): 3.0 min on 16 vCPUs (AMD EPYC).", "phonopy, phonon spectrum and thermal properties from given force constants (20 atoms): 6 s on 4 vCPUs (AMD EPYC).", "phonopy, phonon density of states from given force constants (20 atoms): 5 s on 4 vCPUs (Intel Xeon).", "phonopy, phonon dispersion from given force constants (20 atoms): 2 s on 4 vCPUs (Intel Xeon).", "Together these used 26 vCPU-hours."]}}